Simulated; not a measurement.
{"formula": "V2FeRu", "space_group": "P4/mmm", "property": "magnetocrystalline anisotropy and orbital moments", "method": {"name": "r²SCAN with spin–orbit coupling, in the projected form, by second variation, summed by tetrahedra", "program": "dft", "known_error": "On 20 ferromagnetic metals in our tests, given their measured structures and orders, it had the measured easy direction for 16 and the anisotropy constant within a factor of two for 10, but another order can reverse its sign. r²SCAN has no unique form for spins that can tilt. On 60 random magnets with small cells, in the DFT code but with smearing, older PAW data and coarser k-meshes, the spin–orbit part in its multicollinear form, which we trust less, differed from the projected form's by a median of 21%, and had the other sign for 6. In the projected form, second variation came within 10% of self-consistent runs for 56 of the 58 of those that had both."}, "notes": ["The anisotropy is for 0 K, and includes the dipolar energy. We haven't tested the orbital moments against measurements.", "The remaining notes are on the crystal's structure and ground state.", "r²SCAN puts the magnetic metals Cr, Fe and Co too low in energy beside many of their compounds, so one that has been made can seem unstable, most of all where that element is among its competing phases.", "A non-collinear magnetic order, of which none was calculated, may be lower.", "r²SCAN can give a metal moments that are too large, or that the real one lacks, and can choose the wrong order."], "caution": "Some of these results are doubtful; see the notes after them.", "structure": {"cell": {"a": 2.949, "c": 5.888}, "sites": [["V", "2g", 0, 0, 0.2404], ["Fe", "1c", 0.5, 0.5, 0], ["Ru", "1d", 0.5, 0.5, 0.5]], "relaxed_in": "r²SCAN", "starting_structure": "a calculated one from the Alexandria database"}, "values": {"anisotropy_constant_MJ_per_m3": -0.14, "anisotropy_energy_meV_per_magnetic_atom": -0.046, "easy_plane_at_right_angles_to": "c", "direction_is_clear_of_the_k_point_error": true, "field_that_turns_it_out_of_the_plane_T": 1.3, "spin_magnetisation_T": 0.27, "orbital_moments_μB": {"spins along c": {"V": -0.007, "Fe": 0.035, "Ru": 0.007}, "spins along a": {"V": -0.01, "Fe": 0.036, "Ru": 0.009}}}, "ground_state": {"method": "r²SCAN", "program": "dft", "energy_above_hull_meV_per_atom": 96, "magnetic_order": "ferrimagnetic"}, "notes_on_the_results": {"notes": ["Spin–orbit coupling is added to the collinear state by second variation. In r²SCAN the spin moments within atomic spheres are V −0.45, Fe 2.23, Ru 0.13 μB. The magnetic atoms are taken to be those of Fe.", "The spins lie in the plane at right angles to c. Along c they cost 0.046 meV per magnetic atom more, so K = −0.145 MJ/m³, to within about 0.023 from the k-points and how they are summed.", "In meV per magnetic atom, the energy along a less that along c is made of −0.0145 from spin–orbit coupling in second variation with smearing, −0.0063 from removing the smearing and −0.0255 from the dipolar fields between the atoms (without a sample's shape). Half the change in each element's spin–orbit energy is V +0.0211, Fe −0.0733, Ru +0.0362. That splits what two elements cause together equally between them, and would add up to the first part if second order were exact.", "Orbital moments are means over a site's atoms, projected on orthogonalised (Löwdin) atomic orbitals, in second variation, and positive where parallel to the atom's spin.", "As a magnet it has no easy axis, and so no magnetic hardness.", "The elements' parts nearly cancel, so second variation may be far off a self-consistent result.", "The dipolar part is summed over the spin density of the run without spin–orbit coupling. It leaves out each atom's field on itself, taking an atom to be all the points that lie nearest to it. With touching spheres as the atoms, it would be −0.0248 meV per magnetic atom, in place of −0.0255.", "In its projected form, r²SCAN sees the spin density only along the direction that is being tested, so a tilt of the spins away from that direction has no exchange field.", "The finest k-mesh has 9,464 points. The directions' energies are summed on it by tetrahedra, which have no smearing but converge more slowly with the k-mesh. The density, the spin and orbital moments and the elements' shares have a Gaussian smearing of 0.1 eV. The PAW data and the cutoff, of 561 eV, are the defaults of the DFT code."]}, "run_times": {"this_property": ["r²SCAN single point (4 atoms, 1,183 k-points, spin-polarised): 20 s on 4 vCPUs (Intel Xeon).", "NumPy and SciPy, dipolar sum over the spin density: 2 s on 4 vCPUs (Intel Xeon).", "r²SCAN single point with force-theorem magnetic anisotropy, continued from the converged state (4 atoms, 1,183 k-points, 9,464-point k-mesh for the non-self-consistent bands, spin-polarised): 1.7 min on 4 vCPUs (Intel Xeon).", "Together these used 8.4 vCPU-minutes."]}}